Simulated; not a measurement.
{"formula": "Ba3Au4Al2", "space_group": "C2/m", "property": "optical response and colour of a metal", "method": {"name": "r²SCAN", "program": "dft", "known_error": "In our tests on 21 metals, its reflectance near 633 nm missed the measured one by 4 percentage points in the median, but by 19 to 28 in copper, TiN and AuAl₂, and in an earlier test by 38 in VN."}, "notes": ["The spectrum is that of independent particles, without local fields or spin–orbit coupling. The free electrons' damping isn't calculated, but taken as 0.1 eV. The transitions between bands are smeared by 0.1 eV, and their lifetimes, which would smooth peaks and dips, are left out.", "A reflectance is a flat surface's at normal incidence, and the colour is that of its mirror reflection in daylight. They and ε are means over polarisations. The film is free-standing and has that mean ε, and the sunlight is AM1.5G. The sphere is far smaller than the wavelength, and a value for a range is a mean over photon energy.", "r²SCAN puts the filled d bands of Au too high, so any transitions from them begin too low, in a true metal by some tenths of an eV.", "The lowest plasmon is taken as the first energy at which ε₁ rises through zero with an ε₂ under 2, or under 5 if that zero is sharp. The strongest peak of energy loss can lie far higher."], "structure": {"cell": {"a": 12.505, "b": 4.682, "c": 9.35, "beta": 112.97}, "sites": [["Ba", "2a", 0, 0, 0], ["Ba", "4i", 0.3821, 0, 0.3076], ["Au", "4i", 0.1284, 0, 0.4114], ["Au", "4i", 0.2807, 0, 0.9172], ["Al", "4i", 0.3234, 0, 0.66]], "relaxed_in": "r²SCAN", "starting_structure": "a calculated one from the Alexandria database"}, "values": {"unscreened_plasma_energy_of_free_electrons_eV": 2.74, "least_unscreened_plasma_energy_over_polarisations_eV": 1.95, "polarisation_of_plasmon_and_onset": "in the direction in which the crystal conducts best", "lowest_plasmon_eV": 7.85, "interband_onset_eV": null, "reflectance_percent": {"450 nm": 44, "550 nm": 50, "633 nm": 54, "650 nm": 56}, "permittivity_at_633_nm": {"ε1": -4.3, "ε2": 11}, "interband_ε2": {"0.5 eV": 69, "0.75 eV": 50, "1 eV": 31, "1.25 eV": 23, "1.5 eV": 18, "2 eV": 11, "3 eV": 6.3, "5 eV": 6.4}, "plasmonic_quality_−ε1/ε2_at_633_nm": 0.39, "colour_CIELAB": {"L*": 76, "a*": 1, "b*": 6, "C*": 6}, "sunlight_absorbed_by_an_opaque_piece_percent": 43, "daylight_through_a_10_nm_film_percent": 39, "width_of_hyperbolic_range_eV": 0.0, "absorption_of_a_small_sphere_in_water_um2_per_um3": {"400 to 700 nm": 29, "700 to 1350 nm": 6.4}, "mean_interband_ε2_from_800_to_2500_nm": 36}, "ground_state": {"method": "r²SCAN", "program": "dft", "energy_above_hull_meV_per_atom": 37, "magnetic_order": "none"}, "notes_on_the_results": {"notes": ["The free electrons' plasma energy is 2.74 eV (3.3 along b, 2.8 at 16° from c and 2.0 at 39° from a). The plasmon is given for light polarised in the direction in which the crystal conducts best. With the transitions between bands, the lowest plasmon lies at 7.85 eV, where that polarisation's ε₁ rises through zero and ε₂, with the free electrons' part, is 1.6.", "Up to 8 eV, the mean ε₂ of the transitions between bands has a local peak of 6.5 at 4.9 eV. For light polarised in the direction in which the crystal conducts best, the ε₂ of the transitions between bands is already over 1 at 0.3 eV, the lowest energy that is looked at, so no onset is given. A clear window, in which it stays under 1 just above the plasmon, is looked for only where the plasmon lies under 5 eV.", "At 633 nm, by axis, ε is −6.8 + 12i along b, −6.7 + 9.3i at 8° from c and 0.48 + 12i nearly perpendicular to the bc plane. Depending on the polarisation, the reflectance runs from 44 to 60%, a contrast of 16 points.", "Between 0.5 and 5 eV, a small sphere of it in water absorbs with its most prominent peak at 3.16 eV, where its cross-section for each volume is 53 μm² per μm³ and ε is −2.6 + 4.2i for the polarisation that absorbs most. By 5 eV that cross-section has risen further, to 67. The sphere's plasmon needs ε₁ near −3.5 and a small ε₂.", "From 3.05 eV to 5.35 eV, ε₁ is negative for one polarisation and positive for another, and that is the widest of several such stretches. But to count as hyperbolic it has to be larger in size than ε₂ in both, and no such range is 0.05 eV wide. Within that stretch it comes nearest at 3.33 eV, where ε is −1.3 + 3.7i along c and 1.8 + 5.2i perpendicular to the bc plane."]}, "run_times": {"this_property": ["r²SCAN single point with independent-particle optics (9 atoms, 240 k-points, 120-point k-mesh for the optics, 141 bands, k·p interpolation between the k-points): 2.3 min on 4 vCPUs (AMD EPYC)."]}}